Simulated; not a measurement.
{"formula": "RbScPuCl6", "space_group": "P-31c", "property": "relaxed structure and formation energy", "method": {"name": "r²SCAN+U (U = 1 eV on Pu)", "program": "dft", "known_error": "On 18 oxides and halides of Np and Pu in our tests, each left out of the fit of its elements' energies, it missed measured formation enthalpies by 0.04 eV per atom on average, but, partly against estimated enthalpies, it put some halides 0.05 to 0.27 too low."}, "notes": ["A learned potential took the relaxation's first steps, and DFT finished it. No distortion of lower symmetry was looked for, except any that an order of spins or orbitals brings, so the crystal may be unstable against one.", "The values with spin–orbit coupling rest on a further run, with no atom moved and the spins started along c. All the others leave it out.", "The hull is built from a list of measured and predicted phases of these elements, in the same method. Most of those were relaxed by a learned potential and then loosely by DFT, which in a few left the potential's cell as it was.", "The energies of the metals with a U, and of O₂, F₂ and Cl₂, each have a shift that is fitted to measured formation enthalpies.", "The density takes Pu's mass number as 244.", "The formation energy is relative to bcc Rb, hcp Sc (ferromagnetic in r²SCAN, unlike the real metal; the moments lower that metal by about 40 meV per Sc atom), Pu's fitted energy and Cl₂'s fitted energy.", "Our list of phases has no other structure of this formula, so none was compared.", "The moments on plutonium are the spins alone, without the orbital moment, which opposes the spin and is usually as large or larger. The real moments on plutonium, and their order, may be quite different, or they may vanish. With five 5f electrons plutonium's real moment is about 1 μB at most, and with six it is zero, so a larger spin here doesn't mean a larger real moment.", "Plutonium has no stable isotope, so this crystal is radioactive.", "The formation energy isn't corrected for spin–orbit coupling.", "In our tests on NpO₂ and PuO₂, the gap in r²SCAN+U was 0.9 to 1.4 eV too narrow (against the measured gaps in McCleskey et al., J. Appl. Phys. 113, 013515, 2013).", "r²SCAN+U can choose the wrong magnetic order, or give one to a crystal that really has none."], "caution": "Some of these results are doubtful; see the notes after them.", "structure": {"cell": {"a": 7.032, "c": 14.068}, "sites": [["Rb", "2b", 0, 0, 0], ["Sc", "2c", "1/3", "2/3", 0.25], ["Pu", "2d", "2/3", "1/3", 0.25], ["Cl", "12i", 0.0339, 0.3834, 0.1455]], "relaxed_in": "r²SCAN+U (U = 1 eV on Pu)", "before_relaxation": {"source": "a calculated one from the Alexandria database", "space_group": "P-31c", "cell": {"a": 6.97, "c": 14.583}, "sites": [["Rb", "2b", 0, 0, 0], ["Sc", "2c", "1/3", "2/3", 0.25], ["Pu", "2d", "2/3", "1/3", 0.25], ["Cl", "12i", 0.0282, 0.3809, 0.1473]]}}, "values": {"formation_energy_eV_per_atom": -2.367, "energy_above_hull_meV_per_atom": 24, "band_gap_eV": 0.31, "gap_is_direct": false, "least_direct_gap_eV": 0.34, "density_g_per_cm3": 3.24, "volume_Å3_per_atom": 33.47, "magnetic_order": "ferromagnetic", "kind_of_order_is_decided_in_this_method": false, "net_moment_μB_per_formula_unit": 6.0, "band_gap_with_spin_orbit_eV": 0.3, "dimensions_of_bonding": 3, "is_polar": false, "nearest_neighbours_Å": {"Sc–Cl": 2.52, "Pu–Cl": 2.84, "Rb–Cl": 3.3}, "neighbours": {"Rb": "6 Cl at 3.30 Å [RbCl₆ octahedron, angles 86 to 94°]", "Sc": "6 Cl at 2.52 Å [ScCl₆ octahedron, angles 87 to 94°]", "Pu": "6 Cl at 2.84 Å [PuCl₆ octahedron, angles 76 to 96°]", "Cl": "1 Sc at 2.52 Å, 1 Pu at 2.84 Å and 1 Rb at 3.30 Å"}, "lowest_mixture_of_other_formulas": [{"formula": "Rb3Sc2Cl9", "space_group": "R-3c", "share_of_atoms": 0.518, "formation_energy_eV_per_atom": -2.41, "structure_is_by_analogy": true}, {"formula": "Pu2Cl5", "space_group": "C2/c", "share_of_atoms": 0.389, "formation_energy_eV_per_atom": -2.451, "structure_is_from": "OQMD"}, {"formula": "Sc2Cl3", "space_group": "Pbam", "share_of_atoms": 0.093, "formation_energy_eV_per_atom": -2.022, "structure_is_from": "our own calculations"}], "energy_above_that_mixture_meV_per_atom": 24}, "notes_on_the_results": {"notes": ["Through its 6 Cl, Sc shares edges with 3 Pu. Through its 6 Cl, Pu shares edges with 3 Sc. That count leaves out Rb.", "The magnetic order is undecided, since the lowest states are too close to rank with confidence.", "An order of the f orbitals strains the crystal by up to 0.7% and shifts atoms by up to 0.03 Å, which is averaged out in the structure that is given.", "Occupations of the f shells' natural orbitals, out of 1 for each spin, with U = 1 eV on Pu: Pu, majority 0.99 × 4, 0.96, 0.82, 0.03 and minority 0.02 × 3, 0.01 × 3, 0.00. These 5f orbitals are found without spin–orbit coupling, which would mix them, so the real states are combinations of them.", "The electrons with a U may settle in several states, and this is the lowest that a search found in this cell. The orbitals with a U have less symmetry than the starting structure, and the atoms were free to follow.", "The band gap is indirect, from Γ to M. Both edges of the gap belong to the majority spin. The least direct gap within one spin lies at Γ.", "Spin–orbit coupling changes the gap by at most a third, and on average narrows the direct gaps by under a third of the least one, so the bands are taken not to be inverted by it."]}, "run_times": {"relaxation_and_ground_state": ["The learned potential PET-OMat, first guess at the structure, which DFT may not use (18 atoms): 11 s on 4 vCPUs (Intel Xeon).", "r²SCAN+U single point, 9 runs (18 atoms, spin-polarised): from 51 s (8 k-points, light settings) to 8.8 min (32 k-points) on 4 vCPUs (Intel Xeon), summing to 27 min.", "r²SCAN+U single point, 14 runs (spin-polarised): from 19 s (18 atoms, 32 k-points, light settings) to 6.3 min (18 atoms, 32 k-points) on 16 vCPUs, summing to 24 min.", "r²SCAN+U search for the lowest filling of the orbitals, 3 runs (18 atoms, spin-polarised, light settings): from 64 s (4 k-points) to 21 min (9 k-points) on 4 vCPUs (Intel Xeon), summing to 23 min.", "r²SCAN+U relaxation, 5 runs (18 atoms, spin-polarised): from 2.6 min (75 k-points, 2 steps) to 8.6 min (30 k-points, 11 steps) on 16 vCPUs (Intel Xeon), summing to 29 min.", "r²SCAN+U single point with band energies, 3 runs (18 atoms, spin-polarised): from 60 s (24 k-points, bands at 15 k-points) to 1.9 min (75 k-points, bands at 44 k-points) on 16 vCPUs, summing to 4.1 min.", "r²SCAN+U+SOC single point with band energies, 2 runs (18 atoms, 24 k-points): 18 min (bands at 15 k-points) and 46 min (with a search for the band edges over many further k-points) on 16 vCPUs (Intel Xeon).", "Together these used 36 vCPU-hours."]}}